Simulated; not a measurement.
{"property": "hyperfine couplings of a paramagnetic defect, as ESR and ENDOR would see them", "host": "wurtzite AlN", "formula": "AlN", "defect": "Hf on a site of Al next to a vacancy of Al", "symbol": "Hf_Al–v_Al", "charge": 0, "spin_S": "1", "method": "Every coupling is calculated by DFT, and not measured, in the plane-wave PAW program VASP 6.6.1 (a patched build), with the tensors as in Szász, Hornos, Marsman and Gali (Phys. Rev. B 88, 075202). Each is under its method's name: the screened hybrid HSE06; DD-PBE0, an unscreened hybrid with a share of 1/ε∞ = 0.236 of exact exchange (with ε∞ from r²SCAN in our DFT code); the meta-GGA r²SCAN; or the GGA PBEsol. With less exact exchange a trapped carrier tends to spread further. The cell has 160 sites, on r²SCAN's lattice from our DFT code, with the Γ point alone, a cutoff of 400 eV and the PAW files Al_GW, Hf_sv and N. The starting structure and the spin came from an earlier search over sites, shapes and spins, in r²SCAN and HSE06 in our DFT code. HSE06 relaxed it at that spin, aiming at forces under 0.05 eV/Å. Each method was then made self-consistent at that one structure and spin, from HSE06's orbitals. To show the one k-point's error, which is probably smaller in the hybrids, PBEsol was also run on a 2×2×2 Monkhorst–Pack mesh. The contact term includes VASP's perturbative term for the core's polarisation at N, which VASP finds with a GGA's potential in every method. It leaves out the frozen core's polarisation at Al and Hf. No quadrupole coupling is given for Hf, as the field gradient there depends too much on the PAW file or on spin–orbit coupling. No zero-field splitting is given, since this method can't give one for spins on heavier atoms or on separate anions. The calculation is scalar-relativistic, with no spin–orbit coupling, and so has no g shift and no orbital term. It has no vibrations either. Nuclear spins, moments and abundances are from EasySpin's table, after Stone (IAEA INDC(NDS)-0658 and 0650).", "lab_check": "For nuclei other than transition-metal guests' own, the method passed its check against 73 measured couplings of 45 centres: HSE06's median error in a coupling's size was 7%, with 65 within 30%. DD-PBE0's was 7%, r²SCAN's 10% and PBEsol's 19%. HSE06's median error in 16 measured quadrupole couplings' sizes was 8%, and 58 of 71 centres had the point group of their source's model. Signs weren't checked, and many of the measured values were read from abstracts or from others' tables. Another 8 measured centres have no finished calculation.", "known_error": "In tests in HSE06 on a few centres, the largest coupling of the atom with the most spin changed by up to 7% in a cell twice as large (5 centres, in SiC, AlN, Si₃N₄ and HfO₂), by up to 3% with a higher cutoff and finer grids (9 centres), and by under 1% when relaxed further (10). In the first two of those tests, weaker couplings changed by up to 11% and 6%. All of those were at the Γ point. For five more centres in smaller cells of InGaZnO₄, In₂O₃ and ZnO, three of them at a mean-value point, the higher cutoff and finer grids changed none by over 4%. In narrower gaps the spin reaches further, and the errors are larger: for Se⁺ in Si, in PBEsol, 512 sites on a mesh changed the nearest Si's coupling by about 20%, and a weaker one by over a factor of two. Each PAW file was tested on a few small radicals or free ions, against all-electron X2C in PySCF in the same functional, with the coupling's operator by our own code. Each isotope below has VASP's error in a for the worst test with s-like spin, and for the worst with pure p or d spin, whose a comes from polarisation alone, where there was such a test. Those errors are percentages of the all-electron HSE06 value, and a positive one lies on the side away from zero. With p or d spin, much of r²SCAN's and PBEsol's difference from HSE06 in a is this error in the core's treatment, so b and the atoms' spins compare the functionals more fairly. The field gradients weren't tested in that way. Quadrupole couplings of B, Zn, Ga, Ge and In may be somewhat off. Searching 61 defects again, with three times the random moves, found a lower state at 7 of their 183 stable charges (4%).", "definitions": "Couplings are for H = S·A·I, with the state's whole spin S, and include the sign of the isotope's magnetic moment. The isotropic part a is the contact term. The axial part b is half of the dipolar principal value of largest size, so an axial tensor has a + 2b along its axis and a − b across it. At g = 2, 28.0 MHz splits a line by 1 mT. Vzz is the electric field gradient's principal value of largest size, and η is |Vxx − Vyy|/|Vzz|. In the methods other than HSE06, b and Vzz are from the principal values whose axes lie nearest to HSE06's. An atom's spin is the net spin, in electrons, of all the space that is nearer to it than to any other atom, so a vacancy's is shared among its neighbours. The parts by angular momentum are those within its PAW sphere, which misses much of a diffuse orbital and can take in some of a neighbour's. Places are in Å from the defect's middle. They and the axes are in the Cartesian frame of the primitive cell below. A small v is a vacancy.", "notes": ["The quadrupole coupling of Al may be somewhat too small, through its PAW file."], "structure_in_HSE06": {"in_words": "One Hf lies 0.35 Å from a 4-fold site of Al, with 5 N at 1.95 to 2.60 Å. A 4-fold site of Al is empty, 2.75 Å from the Hf.", "atoms_as_element_x_y_z_spin": ["Hf 0.74 -0.43 1.07 0.00", "N -0.94 0.55 0.94 0.04", "N 0.96 -0.56 -1.52 0.03", "N 2.52 0.54 0.77 0.00", "N 0.79 -2.46 0.77 0.00", "N -2.51 -0.59 -1.74 0.84", "N -0.75 2.49 -1.74 0.84", "N 0.82 -0.47 3.25 0.00"]}, "spin_on_all_atoms_by_element": {"HSE06": {"Al": 0.02, "Hf": 0.0, "N": 1.98}, "DD-PBE0": {"Al": 0.02, "Hf": 0.0, "N": 1.98}, "r²SCAN": {"Al": 0.01, "Hf": 0.01, "N": 1.99}, "PBEsol": {"Al": 0.04, "Hf": 0.01, "N": 1.95}, "PBEsol on the mesh": {"Al": 0.04, "Hf": 0.01, "N": 1.94}}, "isotopes": {"¹⁷⁷Hf": {"I": "7/2", "γ/2π_MHz/T": 1.728, "Q_barn": 3.37, "natural_abundance_percent": 18.6, "tests_on_radicals": {"with pure d spin": "none", "with s-like spin": {"all_electron_a_in_HSE06_MHz": 511, "VASP's_error_percent": {"HSE06": 10, "r²SCAN": 10, "PBEsol": 12}}, "VASP's_error_in_b_in_HSE06_percent": -7}}, "¹⁴N": {"I": "1", "γ/2π_MHz/T": 3.078, "Q_barn": 0.02044, "natural_abundance_percent": 99.632, "tests_on_radicals": {"with s-like spin": {"all_electron_a_in_HSE06_MHz": 127, "VASP's_error_percent": {"HSE06": 2, "r²SCAN": 13, "PBEsol": 5}}, "with pure p spin": {"all_electron_a_in_HSE06_MHz": 26.2, "VASP's_error_percent": {"HSE06": 6, "r²SCAN": 67, "PBEsol": 22}}, "VASP's_error_in_b_in_HSE06_percent": 3}}, "²⁷Al": {"I": "5/2", "γ/2π_MHz/T": 11.103, "Q_barn": 0.1466, "natural_abundance_percent": 100.0, "tests_on_radicals": {"with s-like spin": {"all_electron_a_in_HSE06_MHz": 640, "VASP's_error_percent": {"HSE06": -1, "r²SCAN": -5, "PBEsol": 0}}, "with pure p spin": {"all_electron_a_in_HSE06_MHz": -118, "VASP's_error_percent": {"HSE06": 4, "r²SCAN": 11, "PBEsol": -4}}, "VASP's_error_in_b_in_HSE06_percent": 0}}}, "about_the_shells": "No symmetry was imposed on the runs. The approximate point group has those of the crystal's operations that keep the nearby atoms within 0.07 Å (0.2 Å in a flexible network, if its bonds match), and the main spins and their couplings within 15%, in HSE06 or on a mesh if one was run. Spins and tensors are averaged over it, since the supercell and its k-point often have less symmetry than the defect. Where they split like nuclei by more than that, the group found is too low. A shell is the nuclei of one element that lie about as far from the defect's middle and whose principal values match within about 5% of the largest, by symmetry or by chance. Its values are their mean, and its place, neighbours and axis are those of one of them. Only the defect's own atoms, those with the most spin and the most strongly coupled are given, and none that lies nearly as close to the defect's image in the next cell. The values are for one frozen structure, whose spin can be gathered on fewer atoms than ESR finds. A real centre that hops or tunnels between like distortions shows their average, and one on another of the host's sites may differ.", "approximate_point_group": "Cs", "shells": [{"nucleus": "¹⁷⁷Hf", "count": 1, "role": "the defect's own", "place_Å": "0.74 -0.43 1.07", "from_the_nearest_atom_with_the_most_spin_Å": 4.3, "neighbours": "5 N at 1.95 to 2.60 Å", "spin_on_each_atom": {"HSE06": 0.004, "DD-PBE0": 0.004, "r²SCAN": 0.006, "PBEsol": 0.01, "PBEsol on the mesh": 0.01}, "spin_in_its_sphere_in_HSE06": {"d": 0.003}, "isotropic_a_MHz": {"HSE06": -0.96, "DD-PBE0": -0.95, "r²SCAN": -1.23, "PBEsol": -1.63, "PBEsol on the mesh": -1.79}, "axial_b_MHz": {"HSE06": 0.26, "DD-PBE0": 0.27, "r²SCAN": 0.38, "PBEsol": 0.73, "PBEsol on the mesh": 0.74}, "principal_values_in_HSE06_MHz": [-1.29, -1.14, -0.44], "axis_of_b_in_HSE06": "-0.43 0.25 0.87"}, {"nucleus": "¹⁴N", "count": 2, "role": "the one with the most spin in HSE06", "place_Å": "-2.51 -0.59 -1.74", "neighbours": "3 Al at 1.87 to 1.89 Å", "spin_on_each_atom": {"HSE06": 0.842, "DD-PBE0": 0.84, "r²SCAN": 0.811, "PBEsol": 0.718, "PBEsol on the mesh": 0.721}, "spin_in_its_sphere_in_HSE06": {"s": 0.021, "p": 0.524}, "isotropic_a_MHz": {"HSE06": 14.4, "DD-PBE0": 14.1, "r²SCAN": 25.6, "PBEsol": 10.5, "PBEsol on the mesh": 10.5}, "core's_part_of_a_in_HSE06_MHz": -18.8, "axial_b_MHz": {"HSE06": 18.9, "DD-PBE0": 18.9, "r²SCAN": 18.6, "PBEsol": 16.1, "PBEsol on the mesh": 16.1}, "principal_values_in_HSE06_MHz": [52.3, -4.59, -4.48], "axis_of_b_in_HSE06": "0.82 0.46 0.33", "quadrupole_coupling_eQVzz/h_MHz": {"HSE06": 5.58, "DD-PBE0": 5.58, "r²SCAN": 5.38, "PBEsol": 4.67, "PBEsol on the mesh": 4.69}, "η_in_HSE06": 0.02}, {"nucleus": "²⁷Al", "count": 2, "place_Å": "-2.35 3.15 -1.04", "from_the_nearest_atom_with_the_most_spin_Å": 1.87, "neighbours": "4 N at 1.87 to 1.89 Å", "spin_on_each_atom": {"HSE06": 0.0, "DD-PBE0": 0.0, "r²SCAN": -0.002, "PBEsol": 0.001, "PBEsol on the mesh": 0.001}, "spin_in_its_sphere_in_HSE06": {"s": -0.003, "p": -0.005, "d": 0.005}, "isotropic_a_MHz": {"HSE06": -14.9, "DD-PBE0": -14.8, "r²SCAN": -15.3, "PBEsol": -12.7, "PBEsol on the mesh": -12.5}, "axial_b_MHz": {"HSE06": 0.56, "DD-PBE0": 0.56, "r²SCAN": 0.43, "PBEsol": 0.47, "PBEsol on the mesh": 0.46}, "principal_values_in_HSE06_MHz": [-15.6, -15.3, -13.8], "axis_of_b_in_HSE06": "0.86 -0.15 -0.49", "quadrupole_coupling_eQVzz/h_MHz": {"HSE06": 2.97, "DD-PBE0": 2.97, "r²SCAN": 2.8, "PBEsol": 2.88, "PBEsol on the mesh": 2.85}, "η_in_HSE06": 0.77}, {"nucleus": "²⁷Al", "count": 2, "place_Å": "0.87 3.13 -1.05", "from_the_nearest_atom_with_the_most_spin_Å": 1.87, "neighbours": "4 N at 1.87 to 1.89 Å", "spin_on_each_atom": {"HSE06": 0.001, "DD-PBE0": 0.001, "r²SCAN": -0.002, "PBEsol": 0.002, "PBEsol on the mesh": 0.002}, "spin_in_its_sphere_in_HSE06": {"s": -0.003, "p": -0.005, "d": 0.004}, "isotropic_a_MHz": {"HSE06": -14.6, "DD-PBE0": -14.5, "r²SCAN": -15.0, "PBEsol": -12.3, "PBEsol on the mesh": -12.2}, "axial_b_MHz": {"HSE06": 0.6, "DD-PBE0": 0.6, "r²SCAN": 0.48, "PBEsol": 0.54, "PBEsol on the mesh": 0.54}, "principal_values_in_HSE06_MHz": [-15.3, -15.1, -13.4], "axis_of_b_in_HSE06": "0.89 0.11 0.44", "quadrupole_coupling_eQVzz/h_MHz": {"HSE06": -3.04, "DD-PBE0": -3.04, "r²SCAN": -2.99, "PBEsol": -3.16, "PBEsol on the mesh": -3.08}, "η_in_HSE06": 0.93}, {"nucleus": "²⁷Al", "count": 2, "place_Å": "-2.29 -0.47 -3.61", "from_the_nearest_atom_with_the_most_spin_Å": 1.89, "neighbours": "4 N at 1.87 to 1.89 Å", "spin_on_each_atom": {"HSE06": 0.003, "DD-PBE0": 0.003, "r²SCAN": 0.001, "PBEsol": 0.004, "PBEsol on the mesh": 0.005}, "spin_in_its_sphere_in_HSE06": {"s": -0.003, "p": -0.005, "d": 0.005}, "isotropic_a_MHz": {"HSE06": -12.8, "DD-PBE0": -12.8, "r²SCAN": -13.3, "PBEsol": -10.8, "PBEsol on the mesh": -10.9}, "axial_b_MHz": {"HSE06": 0.66, "DD-PBE0": 0.66, "r²SCAN": 0.55, "PBEsol": 0.55, "PBEsol on the mesh": 0.56}, "principal_values_in_HSE06_MHz": [-13.7, -13.3, -11.5], "axis_of_b_in_HSE06": "-0.45 -0.24 0.86", "quadrupole_coupling_eQVzz/h_MHz": {"HSE06": 4.07, "DD-PBE0": 4.07, "r²SCAN": 3.77, "PBEsol": 3.51, "PBEsol on the mesh": 3.48}, "η_in_HSE06": 0.58}, {"nucleus": "¹⁴N", "count": 1, "place_Å": "-0.94 0.55 0.94", "from_the_nearest_atom_with_the_most_spin_Å": 3.31, "neighbours": "2 Al at 1.81 Å and 1 Hf at 1.95 Å", "spin_on_each_atom": {"HSE06": 0.045, "DD-PBE0": 0.045, "r²SCAN": 0.06, "PBEsol": 0.084, "PBEsol on the mesh": 0.097}, "spin_in_its_sphere_in_HSE06": {"s": 0.002, "p": 0.031}, "isotropic_a_MHz": {"HSE06": 2.61, "DD-PBE0": 2.59, "r²SCAN": 3.48, "PBEsol": 2.28, "PBEsol on the mesh": 2.81}, "core's_part_of_a_in_HSE06_MHz": -1.11, "axial_b_MHz": {"HSE06": 1.05, "DD-PBE0": 1.07, "r²SCAN": 1.38, "PBEsol": 1.77, "PBEsol on the mesh": 2.07}, "principal_values_in_HSE06_MHz": [4.72, 1.74, 1.38], "axis_of_b_in_HSE06": "0.23 -0.14 0.96", "quadrupole_coupling_eQVzz/h_MHz": {"HSE06": -1.3, "DD-PBE0": -1.3, "r²SCAN": -1.32, "PBEsol": -1.39, "PBEsol on the mesh": -1.44}, "η_in_HSE06": 0.18}, {"nucleus": "¹⁴N", "count": 2, "place_Å": "-2.31 4.93 -1.67", "from_the_nearest_atom_with_the_most_spin_Å": 2.9, "neighbours": "4 Al at 1.89 to 1.90 Å", "spin_on_each_atom": {"HSE06": 0.037, "DD-PBE0": 0.037, "r²SCAN": 0.042, "PBEsol": 0.051, "PBEsol on the mesh": 0.048}, "spin_in_its_sphere_in_HSE06": {"s": 0.002, "p": 0.028}, "isotropic_a_MHz": {"HSE06": 2.02, "DD-PBE0": 2.0, "r²SCAN": 2.45, "PBEsol": 1.48, "PBEsol on the mesh": 1.57}, "core's_part_of_a_in_HSE06_MHz": -1.01, "axial_b_MHz": {"HSE06": 1.11, "DD-PBE0": 1.12, "r²SCAN": 1.25, "PBEsol": 1.4, "PBEsol on the mesh": 1.31}, "principal_values_in_HSE06_MHz": [4.25, 0.92, 0.91], "axis_of_b_in_HSE06": "-0.54 0.84 0.03", "quadrupole_coupling_eQVzz/h_MHz": {"HSE06": 0.03, "DD-PBE0": 0.03, "r²SCAN": 0.05, "PBEsol": 0.11, "PBEsol on the mesh": 0.08}}, {"nucleus": "¹⁴N", "count": 2, "place_Å": "0.82 4.92 -1.66", "from_the_nearest_atom_with_the_most_spin_Å": 2.89, "neighbours": "4 Al at 1.89 to 1.90 Å", "spin_on_each_atom": {"HSE06": 0.032, "DD-PBE0": 0.033, "r²SCAN": 0.036, "PBEsol": 0.043, "PBEsol on the mesh": 0.043}, "spin_in_its_sphere_in_HSE06": {"s": 0.002, "p": 0.024}, "isotropic_a_MHz": {"HSE06": 1.84, "DD-PBE0": 1.82, "r²SCAN": 2.21, "PBEsol": 1.36, "PBEsol on the mesh": 1.46}, "core's_part_of_a_in_HSE06_MHz": -0.87, "axial_b_MHz": {"HSE06": 0.97, "DD-PBE0": 0.98, "r²SCAN": 1.08, "PBEsol": 1.19, "PBEsol on the mesh": 1.17}, "principal_values_in_HSE06_MHz": [3.79, 0.87, 0.87], "axis_of_b_in_HSE06": "0.56 0.83 0.03", "quadrupole_coupling_eQVzz/h_MHz": {"HSE06": -0.06, "DD-PBE0": -0.06, "r²SCAN": -0.07, "PBEsol": -0.09, "PBEsol on the mesh": -0.09}}], "agreement_between_methods": {"about": "Each is against HSE06. The overlap is 1 − Σ|s − s′|/Σ(|s| + |s′|) over all atoms, and is 1 where their spins are the same. The counts and the mean are over the shells above that have a principal value of 5 MHz or more in HSE06, and the mean is of the changes' sizes, in the principal value whose axis lies nearest to that of HSE06's largest. DD-PBE0 has nearly HSE06's share of exact exchange in this host, so their agreement is little test.", "DD-PBE0": {"overlap_of_the_atoms'_spins": 1.0, "shells_with_the_same_sign_of_a": "4 of 4", "same_strongest_shell": true, "mean_change_in_the_largest_principal_value_percent": 1}, "r²SCAN": {"overlap_of_the_atoms'_spins": 0.96, "shells_with_the_same_sign_of_a": "4 of 4", "same_strongest_shell": true, "mean_change_in_the_largest_principal_value_percent": 7}, "PBEsol": {"overlap_of_the_atoms'_spins": 0.88, "shells_with_the_same_sign_of_a": "4 of 4", "same_strongest_shell": true, "mean_change_in_the_largest_principal_value_percent": 16}}, "host_crystal": {"space_group": "P6_3mc", "primitive_cell_Å": ["3.1071 0.0000 0.0000", "-1.5536 2.6908 0.0000", "0.0000 0.0000 4.9789"], "supercell_matrix": [[-4, 0, 0], [1, -2, 2], [2, 5, 0]], "nearest_image_Å": 12.4}, "run_times": ["a rough start in PBEsol or PBEsol+U, an HSE06 relaxation, and the couplings in HSE06 and then in the three other methods, and in PBEsol on a mesh, in VASP (159 atoms): 3,862 s on 16 vCPUs (AMD EPYC)."]}